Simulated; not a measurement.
{"formula": "Y2Co2Sn", "space_group": "C2/c", "property": "band gap", "method": {"name": "HSE06, without phonons or spin–orbit coupling", "program": "dft", "known_error": "In our tests HSE06 closed several narrow gaps, of up to 0.3 eV, and an optical one of 0.75 eV. A zero can also be false where the real crystal has a lower symmetry."}, "notes": ["The remaining notes are on the crystal's structure and ground state.", "r²SCAN puts the magnetic metals Cr, Fe and Co too low in energy beside many of their compounds, so one that has been made can seem unstable, most of all where that element is among its competing phases.", "r²SCAN can give a metal moments that are too large, or that the real one lacks, and can choose the wrong order."], "values": {"band_gap_eV": 0.0}, "structure": {"cell": {"a": 9.717, "b": 5.559, "c": 7.734, "beta": 103.95}, "sites": [["Y", "8f", 0.1493, 0.1422, 0.1488], ["Co", "8f", 0.1517, 0.3489, 0.4996], ["Sn", "4e", 0, 0.6429, 0.25]], "relaxed_in": "r²SCAN", "starting_structure": "a calculated one from the Alexandria database"}, "ground_state": {"method": "r²SCAN", "program": "dft", "energy_above_hull_meV_per_atom": 136, "band_gap_eV": 0.0, "band_gap_with_spin_orbit_eV": 0.0, "magnetic_order": "antiferromagnetic"}, "run_times": {"this_property": ["HSE06 single point with band energies (10 atoms, 75 k-points, bands at 11 k-points, spin-polarised): 75 s on 16 vCPUs (AMD EPYC).", "HSE06 single point (10 atoms, 75 k-points, spin-polarised): 2.1 min on 16 vCPUs (Intel Xeon).", "Together these used 54 vCPU-minutes."]}}